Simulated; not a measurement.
{"formula": "ThAl4C4", "space_group": "I4/m", "property": "shifts of the vibrations at Γ with pressure", "method": {"name": "harmonic modes at Γ, from force constants by perturbation theory in r²SCAN, in cells with 1% less and more volume, with the shape and atoms relaxed", "program": "The DFT code, with our own scripts for the modes and their slopes", "known_error": "In our tests on 14 insulators without moments, half of 62 measured slopes, all under 10 cm⁻¹ per GPa, were met within 0.4, and nine in ten within 1.1."}, "notes": ["A Grüneisen parameter is −d ln ν/d ln V, and a slope is that times the frequency over the bulk modulus, both at zero pressure and 0 K.", "A line whose frequency is imaginary or zero is given no shift.", "In our tests, two codes' Grüneisen parameters differed by up to 0.15 for lines above 170 cm⁻¹, and mostly by up to 0.4 for those from 90 to 150, and none under 90 was compared. For a line near 90 cm⁻¹ that pressure softens fast, they were −5.9 and −4.4.", "Polar modes are taken at their transverse frequencies.", "A negative frequency is an imaginary one.", "Wavevectors q are in the reciprocal axes of the conventional cell. After ≡ comes the shortest equivalent one.", "The vibrations are calculated without spin–orbit coupling, which can shift them with such heavy atoms."], "caution": "Some of these results are doubtful; see the notes after them.", "values": {"highest_mode_slope_cm-1_per_GPa": 5.7, "highest_mode_gruneisen_parameter": 1.21, "least_gruneisen_parameter_of_modes_from_50_cm-1": 0.42, "modes": [{"frequency_cm-1": -24, "symmetry": "Au", "allowed_in": "infrared", "gruneisen_parameter": null, "slope_cm-1_per_GPa": null, "kinetic_energy_and_motion": "Al 41%, Th 40%, C 19%"}, {"frequency_cm-1": 112, "symmetry": "Eu", "allowed_in": "infrared", "gruneisen_parameter": 3.7, "slope_cm-1_per_GPa": 2.4, "kinetic_energy_and_motion": "Al 43%, Th 37%, C 21%"}, {"frequency_cm-1": 217, "symmetry": "Bg", "allowed_in": "Raman", "gruneisen_parameter": 0.93, "slope_cm-1_per_GPa": 1.2, "kinetic_energy_and_motion": "C 55%, Al 45%"}, {"frequency_cm-1": 245, "symmetry": "Bu", "allowed_in": "neither Raman nor infrared", "gruneisen_parameter": 0.42, "slope_cm-1_per_GPa": 0.6, "kinetic_energy_and_motion": "Al 73%, C 27%"}, {"frequency_cm-1": 317, "symmetry": "Ag", "allowed_in": "Raman", "gruneisen_parameter": 1.29, "slope_cm-1_per_GPa": 2.4, "kinetic_energy_and_motion": "Al 93%"}, {"frequency_cm-1": 319, "symmetry": "Eg", "allowed_in": "Raman", "gruneisen_parameter": 0.64, "slope_cm-1_per_GPa": 1.2, "kinetic_energy_and_motion": "Al 77%, C 23%"}, {"frequency_cm-1": 355, "symmetry": "Eu", "allowed_in": "infrared", "gruneisen_parameter": 0.76, "slope_cm-1_per_GPa": 1.6, "kinetic_energy_and_motion": "Al 68%, C 29%"}, {"frequency_cm-1": 360, "symmetry": "Bg", "allowed_in": "Raman", "gruneisen_parameter": 1.26, "slope_cm-1_per_GPa": 2.6, "kinetic_energy_and_motion": "Al 74%, C 26%"}, {"frequency_cm-1": 403, "symmetry": "Ag", "allowed_in": "Raman", "gruneisen_parameter": 0.83, "slope_cm-1_per_GPa": 1.9, "kinetic_energy_and_motion": "Al 91%"}, {"frequency_cm-1": 499, "symmetry": "Bg", "allowed_in": "Raman", "gruneisen_parameter": 1.25, "slope_cm-1_per_GPa": 3.6, "kinetic_energy_and_motion": "Al 74%, C 26%"}, {"frequency_cm-1": 546, "symmetry": "Eu", "allowed_in": "infrared", "gruneisen_parameter": 1.25, "slope_cm-1_per_GPa": 4.0, "kinetic_energy_and_motion": "C 51%, Al 48%"}, {"frequency_cm-1": 580, "symmetry": "Ag", "allowed_in": "Raman", "gruneisen_parameter": 1.11, "slope_cm-1_per_GPa": 3.7, "kinetic_energy_and_motion": "C 96%"}, {"frequency_cm-1": 586, "symmetry": "Bu", "allowed_in": "neither Raman nor infrared", "gruneisen_parameter": 1.87, "slope_cm-1_per_GPa": 6.4, "kinetic_energy_and_motion": "C 73%, Al 27%; stretches Al–C"}, {"frequency_cm-1": 599, "symmetry": "Au", "allowed_in": "infrared", "gruneisen_parameter": 1.67, "slope_cm-1_per_GPa": 5.8, "kinetic_energy_and_motion": "C 69%, Al 31%; stretches Al–C"}, {"frequency_cm-1": 601, "symmetry": "Eg", "allowed_in": "Raman", "gruneisen_parameter": 1.84, "slope_cm-1_per_GPa": 6.4, "kinetic_energy_and_motion": "C 77%, Al 23%; stretches Al–C"}, {"frequency_cm-1": 698, "symmetry": "Eu", "allowed_in": "infrared", "gruneisen_parameter": 1.36, "slope_cm-1_per_GPa": 5.5, "kinetic_energy_and_motion": "C 87%; stretches Al–C"}, {"frequency_cm-1": 743, "symmetry": "Ag", "allowed_in": "Raman", "gruneisen_parameter": 1.38, "slope_cm-1_per_GPa": 6.0, "kinetic_energy_and_motion": "C 88%; stretches Al–C"}, {"frequency_cm-1": 811, "symmetry": "Bg", "allowed_in": "Raman", "gruneisen_parameter": 1.21, "slope_cm-1_per_GPa": 5.7, "kinetic_energy_and_motion": "C 92%; stretches Al–C"}], "bulk_modulus_GPa": 172, "percent_change_of_axes_for_1_percent_of_volume": {"a": 0.35, "c": 0.3}}, "structure": {"cell": {"a": 8.223, "c": 3.333}, "sites": [["Th", "2a", 0, 0, 0], ["Al", "8h", 0.1798, 0.3584, 0], ["C", "8h", 0.2475, 0.5892, 0]], "relaxed_in": "r²SCAN", "starting_structure": "a calculated one from the Materials Project"}, "ground_state": {"method": "r²SCAN", "program": "dft", "energy_above_hull_meV_per_atom": 0, "magnetic_order": "none"}, "notes_on_the_results": {"notes": ["The lowest frequency is too near zero to tell whether the crystal would distort, since for such a vibration a real one under 60 cm⁻¹ can't be told from an imaginary one.", "Its harmonic spectrum, by frozen waves, has a mode of 28i cm⁻¹ at the zone-boundary point q = (0, 0, 1) ≡ (1, 0, 0), so the crystal may distort at 0 K, and all of this is for the undistorted structure.", "The remaining notes are on the crystal's structure and ground state.", "In r²SCAN, a gap as narrow as this crystal's is often half the real one, or less."]}, "run_times": {"this_property": ["r²SCAN relaxation in a fixed cell, 5 runs (9 atoms, 375 k-points): from 7 s (2 steps) to 11 s (4 steps) on 16 vCPUs (AMD EPYC), summing to 43 s.", "r²SCAN DFPT Γ-point phonons with their ground state, 4 runs (9 atoms): from 19 s (375 k-points) to 80 s (1,296 k-points) on 16 vCPUs (Intel Xeon), summing to 3.9 min.", "Together these used 73 vCPU-minutes."]}}